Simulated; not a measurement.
{"formula": "MnMoTeO6", "space_group": "P2_12_12", "property": "lattice thermal conductivity", "of": {"temperature_K": 300}, "method": {"name": "the phonons' Boltzmann equation with three-phonon, four-phonon and isotope scattering but none by spins, and wave-like tunnelling between branches, on forces from r²SCAN+U+rVV10", "program": "The DFT code, phono3py 4.13 and FourPhonon 1.3, with our own scripts for the force constants and the isotopes' scattering", "known_error": "In our test of r²SCAN+rVV10 near 300 K on 14 crystals of layers or chains, and none of molecules, it was typically a factor of 1.4 from the measured value, and mostly too high. None of those was a metal or a magnet, or held hydrogen. Our tests used an earlier version of our scripts."}, "notes": ["The crystal is taken as perfectly ordered, and any mixing of its elements on one kind of site, as in a solid solution, would usually lower the conductivity, and greatly if their masses differ widely.", "The conductivity is a mean over directions, for the perfect lattice as it is at 0 K, whether or not that survives to this temperature.", "The force constants were fitted to the forces in 78 randomly displaced supercells, with Born charges found by perturbation theory with PBEsol+U, on the crystal as relaxed in that, with a U of 3.9 eV on Mn and 4.38 eV on Mo.", "The forces are those of the antiferromagnetic state that was calculated, at 0 K. Heat that the spins carry is left out, and so is their scattering of phonons. That scattering would lower the lattice's part, above all where the spins are disordered. In our test at 300 K, MnF₂, MnO and MnTe, and NiO and Fe₂O₃ with a U, came out at 0.7 to 1.4 times their measured conductivities, but Cr₂O₃ at 3.4 times.", "The strongest bonds set the cubic forces' share, which says little of a loosely held atom.", "The carriers' medians are weighted by the heat that each mode carries, and that of the free path needn't be the product of the other two. These medians follow whichever modes still carry the heat, so more scattering can raise them.", "Branches are counted from the lowest at each wavevector.", "The phonons' mesh has 405 wavevectors, and a listed mode's share of the heat is that of all its equivalent wavevectors together. The modes nearest Γ also stand for the longer waves that the mesh misses, so their shares, and those of the lowest frequencies, depend on the mesh.", "Tunnelling between branches is in the conductivity, and is left out of the shares of the heat and of the medians.", "The grains' walls are taken to scatter every phonon.", "An element's sites are numbered in the order in which the structure lists them.", "The heat capacity and the diffusivity too are the vibrations' alone.", "Wavevectors q are in the reciprocal axes of the conventional cell.", "The values leave out spin–orbit coupling.", "The remaining notes are on the crystal's structure and ground state.", "In our tests on oxides, the gap in r²SCAN with a U missed measured ones by 0.5 eV on average, and was about as often too wide as too narrow.", "r²SCAN+U+rVV10 can choose the wrong magnetic order, or give one to a crystal that really has none."], "caution": "Some of these results are doubtful; see the notes after them.", "structure": {"cell": {"a": 5.111, "b": 5.279, "c": 8.885}, "sites": [["Mn", "2a", 0, 0, 0.0222], ["Mo", "2b", 0, 0.5, 0.6864], ["Te", "2b", 0, 0.5, 0.2537], ["O", "4c", 0.1614, 0.2943, 0.5699], ["O", "4c", 0.2136, 0.6767, 0.1144], ["O", "4c", 0.2503, 0.1869, 0.2091]], "relaxed_in": "r²SCAN+U+rVV10 (U = 1.7 eV on Mn and 2.7 eV on Mo)", "starting_structure": "a calculated one from the Materials Project"}, "values": {"conductivity_W_per_m_K": 2.3, "conductivity_by_axis_W_per_m_K": {"a": null, "b": 3.1, "c": null}, "isotopically_pure_conductivity_W_per_m_K": 2.3, "conductivity_in_100_nm_grains_W_per_m_K": 1.9, "frequency_below_which_heat_is_carried_in_100_nm_grains_cm-1": {"50%": 59, "90%": 257}, "percent_of_heat_by_the_lowest_three_branches_in_100_nm_grains": 58, "lattice_thermal_diffusivity_mm2_per_s": 0.95, "isochoric_heat_capacity_MJ_per_m3_K": 2.39, "heat_carriers": {"median_free_path_nm": null, "median_speed_km_per_s": 2.1, "median_lifetime_ps": null, "percent_of_heat_capacity_that_carries_half_the_heat": null}, "frequency_below_which_heat_is_carried_cm-1": {"50%": 52, "90%": 207}, "percent_of_heat_by_frequency_cm-1": {"0 to 50": 49, "50 to 100": 28, "100 to 150": 8, "150 to 200": 5, "200 to 250": 2, "250 to 300": 2, "300 to 350": 1, "over 350": 5}, "percent_of_heat_by_branch": {"1": 22, "2": 23, "3": 19, "4": 6, "5": 4, "6": 3, "7 to 54": 23}, "modes_that_carry_the_most_heat": [{"branch": 3, "at": "q = (1/9, 0, 0)", "equivalent_wavevectors": 2, "frequency_cm-1": 38, "speed_km_per_s": 4.8, "lifetime_ps": null, "percent_of_heat": null}, {"branch": 3, "at": "q = (0, 1/9, 0)", "equivalent_wavevectors": 2, "frequency_cm-1": 36, "speed_km_per_s": 4.6, "lifetime_ps": null, "percent_of_heat": null}, {"branch": 3, "at": "q = (0, 0, 1/5)", "equivalent_wavevectors": 2, "frequency_cm-1": 30, "speed_km_per_s": 3.9, "lifetime_ps": null, "percent_of_heat": null}, {"branch": 3, "at": "q = (0, 1/9, 1/5)", "equivalent_wavevectors": 4, "frequency_cm-1": 40, "speed_km_per_s": 3.8, "lifetime_ps": null, "percent_of_heat": null}, {"branch": 2, "at": "q = (1/9, 1/9, 1/5)", "equivalent_wavevectors": 8, "frequency_cm-1": 34, "speed_km_per_s": 2.6, "lifetime_ps": null, "percent_of_heat": null}, {"branch": 2, "at": "q = (0, 1/9, 0)", "equivalent_wavevectors": 2, "frequency_cm-1": 21, "speed_km_per_s": 2.8, "lifetime_ps": null, "percent_of_heat": null}, {"branch": 2, "at": "q = (1/9, 0, 0)", "equivalent_wavevectors": 2, "frequency_cm-1": 20, "speed_km_per_s": 2.7, "lifetime_ps": null, "percent_of_heat": null}, {"branch": 2, "at": "q = (0, 1/9, 1/5)", "equivalent_wavevectors": 4, "frequency_cm-1": 29, "speed_km_per_s": 2.8, "lifetime_ps": null, "percent_of_heat": null}], "heat_capacity_weighted_anharmonic_linewidth_percent_of_frequency": 3.5, "cubic_forces_at_classical_thermal_displacements_percent_of_harmonic": 14, "four_phonon_percent_of_heat_carrying_phonons_scattering": 14, "tunnelling_percent_of_conductivity": 19}, "ground_state": {"method": "r²SCAN+U+rVV10", "program": "dft", "energy_above_hull_meV_per_atom": 22, "magnetic_order": "antiferromagnetic"}, "notes_on_the_results": {"notes": ["The isotopes' scattering is by Tamura's formula, with each atom's density of modes from our own sum over 18,518 wavevectors, in place of phono3py's widths.", "The lowest value by direction isn't settled, since much of it is tunnelling between modes, which this method overestimates across weakly bound layers or chains. So only the highest counts as a value.", "In a piezoelectric crystal single modes' lifetimes are sensitive to the dynamical quadrupoles, which are left out. So the listed modes have no lifetimes or shares of the heat, and only the speed is given for the carriers.", "The conductivity would be 15% higher without four-phonon scattering, and 1% lower in the relaxation-time approximation.", "Our own correction for the longest sound waves, which phono3py's mesh samples poorly, gives 11% of the conductivity.", "Tunnelling isn't calculated again for the mean values without four-phonon scattering, with one isotope of each element and in grains, but is held at 0.43 W/(m K).", "By the fitted force constants, the lowest optical mode at Γ is 53 cm⁻¹, moving the atoms mostly along b, with 36% of its kinetic energy on Mo, 34% on Te and 22% on O; and the lowest mode of the waves that double the cell, at q = (0, 0, 1/2), is 25 cm⁻¹, moving the atoms mostly along b, with 40% of its kinetic energy on Te, 22% on O (10% on O3), 20% on Mo and 18% on Mn. Under 40 cm⁻¹ the fit can be off by tens of cm⁻¹, and can hide a weak instability.", "A separate calculation of its harmonic spectrum, by frozen waves, found no imaginary mode at its own wavevectors."]}, "run_times": {"this_property": ["Drawing of randomly displaced supercells: 2 s on 4 vCPUs (AMD EPYC).", "r²SCAN+U+rVV10 single point, 82 runs (spin-polarised): from 16 s (54 atoms, 6 k-points) to 60 s (90 atoms, 2×2×2 k-mesh) on 16 vCPUs, summing to 40 min.", "PBEsol+U single point (18 atoms, 36 k-points, spin-polarised): 36 s on 4 vCPUs (AMD EPYC).", "PBEsol+U relaxation, 2 runs (18 atoms, spin-polarised): 24 s (36 k-points, 9 steps) and 26 s (150 k-points, 2 steps) on 16 vCPUs (AMD EPYC).", "PBEsol+U single point with band energies, 4 runs (18 atoms, 150 k-points, spin-polarised): from 21 s (bands at 10 k-points) to 34 s (bands at 103 k-points) on 16 vCPUs (AMD EPYC), summing to 99 s.", "PBEsol+U DFPT permittivity and Born charges with their ground state (18 atoms, 72 k-points, 192-point k-mesh for the field's response in a reduced basis, spin-polarised): 3.8 min on 16 vCPUs (AMD EPYC).", "phono3py and FourPhonon, phonon Boltzmann transport with three-phonon scattering and randomly sampled four-phonon processes, after a fit of force constants to given forces (18 atoms, 405 three-phonon q-points): 3.3 min on 16 vCPUs (AMD EPYC).", "Together these used 13 vCPU-hours."]}}